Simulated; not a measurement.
{"formula": "Mg2Pt5Si", "space_group": "Pbam", "property": "electric field gradients and quadrupole couplings", "method": {"name": "r²SCAN", "program": "dft", "known_error": "These runs use's own PAW data, which differ from the ground state's."}, "notes": ["The gradients are for atoms at rest. Vzz is the tensor's principal value of largest size. A coupling is the size of eQVzz/h, for the isotope's tabulated quadrupole moment Q (Stone, IAEA, INDC(NDS)-0833, 2021). A site's number counts its element's sites in the structure's order.", "Spin–orbit coupling is left out, which can move the gradients at and beside Pt. In our tests it moved some heavy elements' by next to nothing, and Bi's in Bi₂Se₃ by over half."], "caution": "Some of these results are doubtful; see the notes after them.", "values": {"sites": {"Mg": {"Vzz_1e21_V_per_m2": 0.65, "asymmetry": 0.4, "isotope": "25Mg", "quadrupole_coupling_size_MHz": 3.15, "highest_NQR_line_MHz": 0.918}, "Pt1": {"Vzz_1e21_V_per_m2": 16.1, "asymmetry": 0.46, "Vzz_axis": "at 53° to its shortest bond (to Mg)"}, "Pt2": {"Vzz_1e21_V_per_m2": 6.57, "asymmetry": 0.58, "Vzz_axis": "at 55° to its shortest bond (to Si)"}, "Pt3": {"Vzz_1e21_V_per_m2": -11.5, "asymmetry": 0.28, "Vzz_axis": "towards a neighbouring Pt"}, "Si": {"Vzz_1e21_V_per_m2": 3.11, "asymmetry": 0.05}}}, "structure": {"cell": {"a": 5.483, "b": 10.651, "c": 4.026}, "sites": [["Mg", "4g", 0.1746, 0.1427, 0], ["Pt", "2b", 0, 0, 0.5], ["Pt", "4g", 0.1873, 0.3985, 0], ["Pt", "4h", 0.0638, 0.736, 0.5], ["Si", "2d", 0, 0.5, 0.5]], "relaxed_in": "r²SCAN", "starting_structure": "a calculated one from the Alexandria database"}, "ground_state": {"method": "r²SCAN", "program": "dft", "energy_above_hull_meV_per_atom": 0, "magnetic_order": "none"}, "notes_on_the_results": {"notes": ["By Löwdin's projections in the DFT code, Pt1's d orbitals hold 9.22 electrons, and dxy + dx²−y² − (dxz + dyz)/2 − dz² is −0.02, with z along the axis of Vzz; Pt2's d orbitals hold 9.16 electrons, and dxy + dx²−y² − (dxz + dyz)/2 − dz² is −0.05, with z along the axis of Vzz; Pt3's d orbitals hold 9.21 electrons, and dxy + dx²−y² − (dxz + dyz)/2 − dz² is +0.05, with z along the axis of Vzz. These counts move charge from anions to cations, so they compare only between sites with like neighbours, and to about 0.03 electron. A positive imbalance makes Vzz more positive, but uneven p orbitals, which aren't counted, often outweigh it.", "The gradient at Pt1, Pt2 and Pt3 is what is left of large parts that cancel.", "At Mg and Si, a coarser mesh of k-points may change the gradient by up to a quarter, or by 0.04 × 10²¹ V/m² where it is small.", "We haven't compared a gradient at Pt1, Pt2 and Pt3 with measurement, so the known error doesn't cover it."]}, "run_times": {"this_property": ["r²SCAN single point with electric field gradients (16 atoms, 800 k-points): 2.9 min on 4 vCPUs (Intel Xeon).", "r²SCAN single point with electric field gradients on a coarser k-mesh as a check (16 atoms, 378 k-points): 1.8 min on 4 vCPUs (Intel Xeon).", "r²SCAN single point (16 atoms, 378 k-points): 22 s on 16 vCPUs (Intel Xeon).", "Together these used 25 vCPU-minutes."]}}